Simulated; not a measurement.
{"material": "amorphous Ga₀.₉La₀.₁O₁.₀₉N₀.₂₇ on 4H-SiC", "family": "amorphous insulators on GaN and silicon carbide", "design": {"channel": "4H-SiC", "host": "Ga", "guest": "La", "share": 0.1, "nitrogen": 0.2}, "what": "one periodic stack of amorphous Ga₀.₉La₀.₁O₁.₀₉N₀.₂₇ and 4H-SiC(0001), with two interfaces", "formula": "Ga45La5C120H24N16O63Si120", "method": "Quenched from the melt with the learned potential PET-MAD, and partly relaxed in r²SCAN with the channel's inner planes held. The barriers use this stack's line-up, HSE06 edges for the channel, and dielectric-dependent PBE0 edges for the vibrating glass. The channel is two mirrored halves, whose backs are capped with hydrogen and face each other across a gap.", "check_against_measurements": {"summary": "Barriers for holes were compared with 18 photoemission values from three groups, mostly of simple oxides on GaN. A change of insulator within one group's values was 0.63 eV off, against 1.03 eV for predicting no change, but among the metal oxides alone it was hardly better than predicting no change. Barriers for electrons failed the same check (1.6 eV off, no better than no change), and oxynitrides, the interface's own dipole and the other properties are unchecked.", "properties": {"barrier for holes": {"bar": "missed, with an error in a change of 0.63 eV, where 0.5 was allowed and predicting no change gives 1.03", "least_change_taken_as_resolved": "0.65 eV"}}, "failed": {"barrier for electrons": "an error in a change of 1.63 eV, against a bar of 0.50 and 1.60 for predicting no change"}}, "known_limit": "Against 12 measured cases on GaN and SiC, ten of this method's conduction edges were within about 0.8 eV, as often high as low. MgO's was about 3 eV too low, and that of an oxide of Al and Ti 1.5 eV too high. So a change in the barrier for electrons between insulators was no better than predicting none.", "caveats": ["By our own rule, a cell is partly crystallised if its cations' strongest Bragg peak is over half a perfect crystal's. Glassy ones have 0.15 to 0.4 of it, and some lie between.", "The hybrid's gaps of these glasses can miss those of real films by about 2 eV either way. Silica's is 9.9 eV against a measured 8.9 (Afanas'ev and Stesmans, 2000), and MgO's barriers on GaN are 2.3 eV for holes and 0.1 for electrons, against a measured 1.2 and 2.8 (Supardan and colleagues, 2019)."], "quench_ps": 13.8, "partly_crystallised": false, "strongest_bragg_peak_of_the_cations": 0.196, "barriers_ev": {"electrons": -0.879, "holes": 1.756}, "r2scan_gap_at_one_k_point_ev": 1.929, "largest_force_left_ev_angstrom": 0.096, "structure_from_learned_potential": {"lattice_angstrom": [[9.228, 5.328, 0.0], [-9.228, 5.328, 0.0], [0.0, 0.0, 46.48]], "sites_fractional": [["Si", 0.0012, 0.5008, 0.5912], ["Si", 0.1688, 0.8363, 0.5892], ["Si", 0.9996, 0.0031, 0.5874], ["Si", 0.1686, 0.3354, 0.5884], ["Si", 0.3328, 0.6695, 0.5918], ["Si", 0.3356, 0.1717, 0.5889], ["Si", 0.5003, 0.5014, 0.5893], ["Si", 0.6625, 0.8354, 0.5897], ["Si", 0.5031, 0.0059, 0.5888], ["Si", 0.6665, 0.3343, 0.5901], ["Si", 0.8344, 0.6706, 0.5912], ["Si", 0.8327, 0.1716, 0.5917], ["C", 0.167, 0.669, 0.5768], ["C", 0.334, 0.0036, 0.5759], ["C", 0.1675, 0.1682, 0.5752], ["C", 0.3347, 0.5038, 0.5764], ["C", 0.4982, 0.8351, 0.5762], ["C", 0.5015, 0.3353, 0.5758], ["C", 0.6676, 0.6699, 0.5765], ["C", 0.8318, 0.0036, 0.5768], ["C", 0.6701, 0.1717, 0.576], ["C", 0.8336, 0.5031, 0.5774], ["C", 0.0003, 0.835, 0.5761], ["C", 0.9998, 0.3337, 0.5763], ["Si", 0.1668, 0.6669, 0.536], ["Si", 0.3333, 0.0004, 0.5354], ["Si", 0.1669, 0.1668, 0.5349], ["Si", 0.3336, 0.5013, 0.5357], ["Si", 0.4993, 0.833, 0.5357], ["Si", 0.5004, 0.3335, 0.5353], ["Si", 0.6669, 0.6671, 0.5358], ["Si", 0.8327, 0.001, 0.5357], ["Si", 0.668, 0.168, 0.5355], ["Si", 0.8334, 0.5007, 0.5362], ["Si", 0.9997, 0.8328, 0.5354], ["Si", 0.9994, 0.3332, 0.5358], ["C", 0.1667, 0.5, 0.522], ["C", 0.3333, 0.8333, 0.522], ["C", 0.1667, 1.0, 0.522], ["C", 0.3333, 0.3333, 0.522], ["C", 0.5, 0.6667, 0.522], ["C", 0.5, 0.1667, 0.522], ["C", 0.6667, 0.5, 0.522], ["C", 0.8333, 0.8333, 0.522], ["C", 0.6667, 1.0, 0.522], ["C", 0.8333, 0.3333, 0.522], ["C", 0.0, 0.6667, 0.522], ["C", 0.0, 0.1667, 0.522], ["Si", 0.1667, 0.5, 0.4812], ["Si", 0.3333, 0.8333, 0.4812], ["Si", 0.1667, 1.0, 0.4812], ["Si", 0.3333, 0.3333, 0.4812], ["Si", 0.5, 0.6667, 0.4812], ["Si", 0.5, 0.1667, 0.4812], ["Si", 0.6667, 0.5, 0.4812], ["Si", 0.8333, 0.8333, 0.4812], ["Si", 0.6667, 1.0, 0.4812], ["Si", 0.8333, 0.3333, 0.4812], ["Si", 0.0, 0.6667, 0.4812], ["Si", 0.0, 0.1667, 0.4812], ["C", 0.1667, 0.6667, 0.4677], ["C", 0.3333, 0.0, 0.4677], ["C", 0.1667, 0.1667, 0.4677], ["C", 0.3333, 0.5, 0.4677], ["C", 0.5, 0.8333, 0.4677], ["C", 0.5, 0.3333, 0.4677], ["C", 0.6667, 0.6667, 0.4677], ["C", 0.8333, 0.0, 0.4677], ["C", 0.6667, 0.1667, 0.4677], ["C", 0.8333, 0.5, 0.4677], ["C", 0.0, 0.8333, 0.4677], ["C", 0.0, 0.3333, 0.4677], ["Si", 0.1667, 0.6667, 0.4271], ["Si", 0.3333, 0.0, 0.4271], ["Si", 0.1667, 0.1667, 0.4271], ["Si", 0.3333, 0.5, 0.4271], ["Si", 0.5, 0.8333, 0.4271], ["Si", 0.5, 0.3333, 0.4271], ["Si", 0.6667, 0.6667, 0.4271], ["Si", 0.8333, 0.0, 0.4271], ["Si", 0.6667, 0.1667, 0.4271], ["Si", 0.8333, 0.5, 0.4271], ["Si", 0.0, 0.8333, 0.4271], ["Si", 0.0, 0.3333, 0.4271], ["C", 1.0, 0.5, 0.4137], ["C", 0.1667, 0.8333, 0.4137], ["C", 0.0, 0.0, 0.4137], ["C", 0.1667, 0.3333, 0.4137], ["C", 0.3333, 0.6667, 0.4137], ["C", 0.3333, 0.1667, 0.4137], ["C", 0.5, 0.5, 0.4137], ["C", 0.6667, 0.8333, 0.4137], ["C", 0.5, 1.0, 0.4137], ["C", 0.6667, 0.3333, 0.4137], ["C", 0.8333, 0.6667, 0.4137], ["C", 0.8333, 0.1667, 0.4137], ["Si", 1.0, 0.5, 0.3729], ["Si", 0.1667, 0.8333, 0.3729], ["Si", 0.0, 0.0, 0.3729], ["Si", 0.1667, 0.3333, 0.3729], ["Si", 0.3333, 0.6667, 0.3729], ["Si", 0.3333, 0.1667, 0.3729], ["Si", 0.5, 0.5, 0.3729], ["Si", 0.6667, 0.8333, 0.3729], ["Si", 0.5, 1.0, 0.3729], ["Si", 0.6667, 0.3333, 0.3729], ["Si", 0.8333, 0.6667, 0.3729], ["Si", 0.8333, 0.1667, 0.3729], ["C", 0.1667, 0.6667, 0.3593], ["C", 0.3333, 0.0, 0.3593], ["C", 0.1667, 0.1667, 0.3593], ["C", 0.3333, 0.5, 0.3593], ["C", 0.5, 0.8333, 0.3593], ["C", 0.5, 0.3333, 0.3593], ["C", 0.6667, 0.6667, 0.3593], ["C", 0.8333, 0.0, 0.3593], ["C", 0.6667, 0.1667, 0.3593], ["C", 0.8333, 0.5, 0.3593], ["C", 0.0, 0.8333, 0.3593], ["C", 0.0, 0.3333, 0.3593], ["H", 0.1667, 0.6667, 0.3363], ["H", 0.3333, 0.0, 0.3363], ["H", 0.1667, 0.1667, 0.3363], ["H", 0.3333, 0.5, 0.3363], ["H", 0.5, 0.8333, 0.3363], ["H", 0.5, 0.3333, 0.3363], ["H", 0.6667, 0.6667, 0.3363], ["H", 0.8333, 0.0, 0.3363], ["H", 0.6667, 0.1667, 0.3363], ["H", 0.8333, 0.5, 0.3363], ["H", 0.0, 0.8333, 0.3363], ["H", 0.0, 0.3333, 0.3363], ["Si", 0.0007, 0.504, 0.0004], ["Si", 0.1703, 0.8354, 0.9977], ["Si", 0.0028, 0.0063, 0.9999], ["Si", 0.1715, 0.34, 0.0003], ["Si", 0.3345, 0.6729, 0.0007], ["Si", 0.3328, 0.1682, 0.9998], ["Si", 0.5009, 0.5044, 0.9996], ["Si", 0.6678, 0.8356, 0.0002], ["Si", 0.5011, 0.003, 1.0], ["Si", 0.6665, 0.3357, 0.001], ["Si", 0.832, 0.6705, 0.9983], ["Si", 0.8357, 0.17, 0.0014], ["C", 0.1672, 0.6703, 0.0134], ["C", 0.333, 0.0013, 0.0132], ["C", 0.1685, 0.1716, 0.0135], ["C", 0.3355, 0.5052, 0.0133], ["C", 0.5018, 0.8367, 0.0138], ["C", 0.4999, 0.3368, 0.0131], ["C", 0.6671, 0.669, 0.0133], ["C", 0.8348, 0.0022, 0.0139], ["C", 0.6688, 0.1702, 0.0144], ["C", 0.8331, 0.5041, 0.0133], ["C", 0.0026, 0.8368, 0.0115], ["C", 0.0034, 0.3374, 0.0138], ["Si", 0.1668, 0.6678, 0.054], ["Si", 0.3329, 0.9997, 0.0537], ["Si", 0.1669, 0.1673, 0.0542], ["Si", 0.3338, 0.5009, 0.0542], ["Si", 0.5003, 0.834, 0.0542], ["Si", 0.5, 0.3339, 0.054], ["Si", 0.6667, 0.6669, 0.054], ["Si", 0.8335, 0.0001, 0.0543], ["Si", 0.667, 0.1672, 0.0544], ["Si", 0.8332, 0.5009, 0.054], ["Si", 0.0007, 0.8338, 0.0533], ["Si", 0.0005, 0.3339, 0.0543], ["C", 0.1667, 0.5, 0.0676], ["C", 0.3333, 0.8333, 0.0676], ["C", 0.1667, 1.0, 0.0676], ["C", 0.3333, 0.3333, 0.0676], ["C", 0.5, 0.6667, 0.0676], ["C", 0.5, 0.1667, 0.0676], ["C", 0.6667, 0.5, 0.0676], ["C", 0.8333, 0.8333, 0.0676], ["C", 0.6667, 1.0, 0.0676], ["C", 0.8333, 0.3333, 0.0676], ["C", 0.0, 0.6667, 0.0676], ["C", 0.0, 0.1667, 0.0676], ["Si", 0.1667, 0.5, 0.1083], ["Si", 0.3333, 0.8333, 0.1083], ["Si", 0.1667, 1.0, 0.1083], ["Si", 0.3333, 0.3333, 0.1083], ["Si", 0.5, 0.6667, 0.1083], ["Si", 0.5, 0.1667, 0.1083], ["Si", 0.6667, 0.5, 0.1083], ["Si", 0.8333, 0.8333, 0.1083], ["Si", 0.6667, 1.0, 0.1083], ["Si", 0.8333, 0.3333, 0.1083], ["Si", 0.0, 0.6667, 0.1083], ["Si", 0.0, 0.1667, 0.1083], ["C", 0.1667, 0.6667, 0.1219], ["C", 0.3333, 0.0, 0.1219], ["C", 0.1667, 0.1667, 0.1219], ["C", 0.3333, 0.5, 0.1219], ["C", 0.5, 0.8333, 0.1219], ["C", 0.5, 0.3333, 0.1219], ["C", 0.6667, 0.6667, 0.1219], ["C", 0.8333, 0.0, 0.1219], ["C", 0.6667, 0.1667, 0.1219], ["C", 0.8333, 0.5, 0.1219], ["C", 0.0, 0.8333, 0.1219], ["C", 0.0, 0.3333, 0.1219], ["Si", 0.1667, 0.6667, 0.1625], ["Si", 0.3333, 0.0, 0.1625], ["Si", 0.1667, 0.1667, 0.1625], ["Si", 0.3333, 0.5, 0.1625], ["Si", 0.5, 0.8333, 0.1625], ["Si", 0.5, 0.3333, 0.1625], ["Si", 0.6667, 0.6667, 0.1625], ["Si", 0.8333, 0.0, 0.1625], ["Si", 0.6667, 0.1667, 0.1625], ["Si", 0.8333, 0.5, 0.1625], ["Si", 0.0, 0.8333, 0.1625], ["Si", 0.0, 0.3333, 0.1625], ["C", 1.0, 0.5, 0.1759], ["C", 0.1667, 0.8333, 0.1759], ["C", 0.0, 0.0, 0.1759], ["C", 0.1667, 0.3333, 0.1759], ["C", 0.3333, 0.6667, 0.1759], ["C", 0.3333, 0.1667, 0.1759], ["C", 0.5, 0.5, 0.1759], ["C", 0.6667, 0.8333, 0.1759], ["C", 0.5, 1.0, 0.1759], ["C", 0.6667, 0.3333, 0.1759], ["C", 0.8333, 0.6667, 0.1759], ["C", 0.8333, 0.1667, 0.1759], ["Si", 1.0, 0.5, 0.2167], ["Si", 0.1667, 0.8333, 0.2167], ["Si", 0.0, 0.0, 0.2167], ["Si", 0.1667, 0.3333, 0.2167], ["Si", 0.3333, 0.6667, 0.2167], ["Si", 0.3333, 0.1667, 0.2167], ["Si", 0.5, 0.5, 0.2167], ["Si", 0.6667, 0.8333, 0.2167], ["Si", 0.5, 1.0, 0.2167], ["Si", 0.6667, 0.3333, 0.2167], ["Si", 0.8333, 0.6667, 0.2167], ["Si", 0.8333, 0.1667, 0.2167], ["C", 0.1667, 0.6667, 0.2303], ["C", 0.3333, 0.0, 0.2303], ["C", 0.1667, 0.1667, 0.2303], ["C", 0.3333, 0.5, 0.2303], ["C", 0.5, 0.8333, 0.2303], ["C", 0.5, 0.3333, 0.2303], ["C", 0.6667, 0.6667, 0.2303], ["C", 0.8333, 0.0, 0.2303], ["C", 0.6667, 0.1667, 0.2303], ["C", 0.8333, 0.5, 0.2303], ["C", 0.0, 0.8333, 0.2303], ["C", 0.0, 0.3333, 0.2303], ["H", 0.1667, 0.6667, 0.2533], ["H", 0.3333, 0.0, 0.2533], ["H", 0.1667, 0.1667, 0.2533], ["H", 0.3333, 0.5, 0.2533], ["H", 0.5, 0.8333, 0.2533], ["H", 0.5, 0.3333, 0.2533], ["H", 0.6667, 0.6667, 0.2533], ["H", 0.8333, 0.0, 0.2533], ["H", 0.6667, 0.1667, 0.2533], ["H", 0.8333, 0.5, 0.2533], ["H", 0.0, 0.8333, 0.2533], ["H", 0.0, 0.3333, 0.2533], ["N", 0.0051, 0.4944, 0.6273], ["La", 0.033, 0.8942, 0.9245], ["O", 0.3242, 0.1744, 0.6246], ["Ga", 0.9686, 0.4541, 0.7671], ["O", 0.007, 0.4339, 0.8062], ["O", 0.628, 0.7072, 0.7409], ["O", 0.8071, 0.5482, 0.8133], ["O", 0.5778, 0.518, 0.677], ["Ga", 0.7328, 0.9462, 0.7913], ["O", 0.4203, 0.5461, 0.797], ["O", 0.5034, 0.6503, 0.9191], ["O", 0.5687, 0.8186, 0.6995], ["Ga", 0.4419, 0.6789, 0.7251], ["O", 0.0114, 0.027, 0.9646], ["Ga", 0.5431, 0.6724, 0.8329], ["Ga", 0.8691, 0.7482, 0.8167], ["O", 0.1678, 0.9396, 0.7329], ["La", 0.7202, 0.5304, 0.7139], ["N", 0.9372, 0.0294, 0.7257], ["O", 0.802, 0.7986, 0.9123], ["O", 0.2011, 0.7487, 0.825], ["N", 0.4894, 0.183, 0.9081], ["O", 0.1717, 0.8505, 0.6253], ["O", 0.681, 0.0023, 0.909], ["O", 0.3134, 0.9629, 0.7822], ["Ga", 0.8679, 0.4193, 0.8364], ["O", 0.6836, 0.5279, 0.9074], ["Ga", 0.4806, 0.1534, 0.9469], ["O", 0.992, 0.4989, 0.9655], ["O", 0.1696, 0.3283, 0.6236], ["O", 0.6931, 0.2741, 0.8071], ["Ga", 0.6876, 0.243, 0.6607], ["O", 0.6641, 0.3281, 0.965], ["O", 0.3811, 0.839, 0.9063], ["O", 0.3846, 0.2476, 0.709], ["O", 0.7602, 0.1576, 0.6947], ["O", 0.5158, 0.0232, 0.6229], ["Ga", 0.1469, 0.7829, 0.7904], ["Ga", 0.8409, 0.1669, 0.8912], ["N", 0.562, 0.9502, 0.8039], ["Ga", 0.6515, 0.1178, 0.831], ["O", 0.6941, 0.3575, 0.8586], ["O", 0.4846, 0.006, 0.8543], ["Ga", 0.9786, 0.2257, 0.8224], ["La", 0.4711, 0.8693, 0.6583], ["Ga", 0.8352, 0.3417, 0.9494], ["O", 0.6572, 0.3349, 0.626], ["Ga", 0.3934, 0.0101, 0.8884], ["O", 0.5027, 0.4899, 0.6243], ["Ga", 0.6725, 0.5063, 0.6443], ["Ga", 0.3104, 0.3453, 0.8018], ["N", 0.8384, 0.2034, 0.8502], ["Ga", 0.8224, 0.8445, 0.6417], ["O", 0.169, 0.0399, 0.6774], ["Ga", 0.0182, 0.9293, 0.7056], ["O", 0.3281, 0.6716, 0.9652], ["O", 0.2847, 0.8668, 0.6921], ["Ga", 0.6613, 0.3489, 0.8978], ["Ga", 0.3459, 0.0659, 0.6968], ["O", 0.4957, 0.5153, 0.9639], ["O", 0.5811, 0.542, 0.8518], ["Ga", 0.5402, 0.8123, 0.8969], ["O", 0.3718, 0.6702, 0.8435], ["Ga", 0.1775, 0.5374, 0.834], ["Ga", 0.1164, 0.422, 0.7122], ["Ga", 0.0246, 0.4958, 0.9004], ["O", 0.8582, 0.936, 0.676], ["Ga", 0.6655, 0.9997, 0.9486], ["O", 0.1962, 0.5391, 0.9195], ["O", 0.0344, 0.8688, 0.7941], ["Ga", 0.7298, 0.8988, 0.7231], ["Ga", 0.1906, 0.0297, 0.7688], ["O", 0.6646, 0.8424, 0.6253], ["Ga", 0.3406, 0.5307, 0.9423], ["N", 0.8407, 0.1732, 0.9638], ["O", 0.1804, 0.3472, 0.964], ["O", 0.7823, 0.3951, 0.7517], ["O", 0.0808, 0.6541, 0.761], ["La", 0.0352, 0.6555, 0.6621], ["Ga", 0.3517, 0.3425, 0.738], ["N", 0.833, 0.6792, 0.6294], ["O", 0.1722, 0.8261, 0.9619], ["Ga", 0.0791, 0.7401, 0.8677], ["O", 0.5565, 0.1483, 0.7489], ["Ga", 0.6173, 0.4197, 0.8306], ["O", 0.4609, 0.3026, 0.8077], ["O", 0.9081, 0.7512, 0.857], ["N", 0.3166, 0.482, 0.7206], ["O", 0.3736, 0.7896, 0.7454], ["O", 1.0, 0.9978, 0.6236], ["Ga", 0.0095, 0.1639, 0.7583], ["Ga", 0.6026, 0.3022, 0.775], ["Ga", 0.7277, 0.6788, 0.8792], ["O", 0.8213, 0.677, 0.9634], ["O", 0.7826, 0.4329, 0.6747], ["N", 0.0398, 0.5409, 0.8606], ["O", 0.3338, 0.1662, 0.965], ["Ga", 0.9202, 0.1262, 0.6892], ["O", 0.6883, 0.0007, 0.7518], ["Ga", 0.4026, 0.8493, 0.8292], ["O", 0.1965, 0.929, 0.88], ["Ga", 0.0189, 0.3416, 0.6419], ["La", 0.3359, 0.3629, 0.6642], ["N", 0.2174, 0.2207, 0.7681], ["Ga", 0.4874, 0.9652, 0.766], ["Ga", 0.7572, 0.2053, 0.7342], ["O", 0.547, 0.434, 0.7573], ["O", 0.639, 0.7959, 0.8656], ["O", 0.1111, 0.5898, 0.7058], ["N", 0.0738, 0.305, 0.6785], ["Ga", 0.1982, 0.7632, 0.7266], ["O", 0.671, 0.8402, 0.9649], ["N", 0.703, 0.7576, 0.8037], ["Ga", 0.2327, 0.7278, 0.9345], ["O", 0.1796, 0.353, 0.829], ["O", 0.0597, 0.6859, 0.9106], ["Ga", 0.1696, 0.0119, 0.6389], ["O", 0.9281, 0.7343, 0.7005], ["Ga", 0.5883, 0.6117, 0.7758], ["Ga", 0.0134, 0.1888, 0.9466], ["O", 0.8356, 0.1833, 0.628], ["N", 0.5072, 0.0079, 0.9636], ["O", 0.9971, 0.1597, 0.9084], ["N", 0.9237, 0.0909, 0.7943], ["N", 0.8386, 0.3368, 0.9094], ["O", 0.5067, 0.1182, 0.6743], ["N", 0.9772, 0.3134, 0.7432], ["Ga", 0.668, 0.6481, 0.938], ["O", 0.3368, 0.6781, 0.6266]]}, "structure_after_r2scan": {"lattice_angstrom": [[9.228, 5.328, 0.0], [-9.228, 5.328, 0.0], [0.0, 0.0, 46.48]], "sites_fractional": [["Si", 0.0012, 0.4968, 0.5914], ["Si", 0.1674, 0.8324, 0.5888], ["Si", 0.9995, 0.0014, 0.5874], ["Si", 0.1667, 0.3333, 0.5892], ["Si", 0.3323, 0.6697, 0.5921], ["Si", 0.3332, 0.1685, 0.5892], ["Si", 0.4961, 0.5002, 0.5889], ["Si", 0.6635, 0.8335, 0.5895], ["Si", 0.5053, 0.0064, 0.5896], ["Si", 0.665, 0.335, 0.5881], ["Si", 0.8341, 0.6671, 0.5903], ["Si", 0.8308, 0.1692, 0.5906], ["C", 0.1659, 0.6663, 0.5767], ["C", 0.3346, 0.0016, 0.5766], ["C", 0.167, 0.1671, 0.5755], ["C", 0.3316, 0.5026, 0.5766], ["C", 0.4991, 0.8353, 0.5767], ["C", 0.4979, 0.334, 0.5756], ["C", 0.6661, 0.6673, 0.5764], ["C", 0.8316, 0.0018, 0.5768], ["C", 0.6687, 0.171, 0.5755], ["C", 0.8345, 0.5012, 0.5768], ["C", 1.0, 0.8336, 0.5759], ["C", 0.9991, 0.3311, 0.5762], ["Si", 0.1666, 0.6663, 0.536], ["Si", 0.3337, 0.0002, 0.5356], ["Si", 0.1669, 0.1668, 0.5351], ["Si", 0.3329, 0.501, 0.5358], ["Si", 0.4993, 0.8332, 0.5359], ["Si", 0.4992, 0.3331, 0.5351], ["Si", 0.6665, 0.6666, 0.5356], ["Si", 0.8329, 0.0008, 0.5356], ["Si", 0.6676, 0.1676, 0.5352], ["Si", 0.834, 0.5005, 0.5358], ["Si", 0.9996, 0.8325, 0.5353], ["Si", 0.9995, 0.3327, 0.5357], ["C", 0.1667, 0.5, 0.522], ["C", 0.3333, 0.8333, 0.522], ["C", 0.1667, 1.0, 0.522], ["C", 0.3333, 0.3333, 0.522], ["C", 0.5, 0.6667, 0.522], ["C", 0.5, 0.1667, 0.522], ["C", 0.6667, 0.5, 0.522], ["C", 0.8333, 0.8333, 0.522], ["C", 0.6667, 1.0, 0.522], ["C", 0.8333, 0.3333, 0.522], ["C", 0.0, 0.6667, 0.522], ["C", 0.0, 0.1667, 0.522], ["Si", 0.1667, 0.5, 0.4812], ["Si", 0.3333, 0.8333, 0.4812], ["Si", 0.1667, 1.0, 0.4812], ["Si", 0.3333, 0.3333, 0.4812], ["Si", 0.5, 0.6667, 0.4812], ["Si", 0.5, 0.1667, 0.4812], ["Si", 0.6667, 0.5, 0.4812], ["Si", 0.8333, 0.8333, 0.4812], ["Si", 0.6667, 1.0, 0.4812], ["Si", 0.8333, 0.3333, 0.4812], ["Si", 0.0, 0.6667, 0.4812], ["Si", 0.0, 0.1667, 0.4812], ["C", 0.1667, 0.6667, 0.4677], ["C", 0.3333, 0.0, 0.4677], ["C", 0.1667, 0.1667, 0.4677], ["C", 0.3333, 0.5, 0.4677], ["C", 0.5, 0.8333, 0.4677], ["C", 0.5, 0.3333, 0.4677], ["C", 0.6667, 0.6667, 0.4677], ["C", 0.8333, 0.0, 0.4677], ["C", 0.6667, 0.1667, 0.4677], ["C", 0.8333, 0.5, 0.4677], ["C", 0.0, 0.8333, 0.4677], ["C", 0.0, 0.3333, 0.4677], ["Si", 0.1667, 0.6667, 0.4271], ["Si", 0.3333, 0.0, 0.4271], ["Si", 0.1667, 0.1667, 0.4271], ["Si", 0.3333, 0.5, 0.4271], ["Si", 0.5, 0.8333, 0.4271], ["Si", 0.5, 0.3333, 0.4271], ["Si", 0.6667, 0.6667, 0.4271], ["Si", 0.8333, 0.0, 0.4271], ["Si", 0.6667, 0.1667, 0.4271], ["Si", 0.8333, 0.5, 0.4271], ["Si", 0.0, 0.8333, 0.4271], ["Si", 0.0, 0.3333, 0.4271], ["C", 1.0, 0.5, 0.4137], ["C", 0.1667, 0.8333, 0.4137], ["C", 0.0, 0.0, 0.4137], ["C", 0.1667, 0.3333, 0.4137], ["C", 0.3333, 0.6667, 0.4137], ["C", 0.3333, 0.1667, 0.4137], ["C", 0.5, 0.5, 0.4137], ["C", 0.6667, 0.8333, 0.4137], ["C", 0.5, 1.0, 0.4137], ["C", 0.6667, 0.3333, 0.4137], ["C", 0.8333, 0.6667, 0.4137], ["C", 0.8333, 0.1667, 0.4137], ["Si", 1.0, 0.5, 0.3729], ["Si", 0.1667, 0.8333, 0.3729], ["Si", 0.0, 0.0, 0.3729], ["Si", 0.1667, 0.3333, 0.3729], ["Si", 0.3333, 0.6667, 0.3729], ["Si", 0.3333, 0.1667, 0.3729], ["Si", 0.5, 0.5, 0.3729], ["Si", 0.6667, 0.8333, 0.3729], ["Si", 0.5, 1.0, 0.3729], ["Si", 0.6667, 0.3333, 0.3729], ["Si", 0.8333, 0.6667, 0.3729], ["Si", 0.8333, 0.1667, 0.3729], ["C", 0.1667, 0.6667, 0.3593], ["C", 0.3333, 0.0, 0.3593], ["C", 0.1667, 0.1667, 0.3593], ["C", 0.3333, 0.5, 0.3593], ["C", 0.5, 0.8333, 0.3593], ["C", 0.5, 0.3333, 0.3593], ["C", 0.6667, 0.6667, 0.3593], ["C", 0.8333, 0.0, 0.3593], ["C", 0.6667, 0.1667, 0.3593], ["C", 0.8333, 0.5, 0.3593], ["C", 0.0, 0.8333, 0.3593], ["C", 0.0, 0.3333, 0.3593], ["H", 0.1667, 0.6667, 0.3363], ["H", 0.3333, 0.0, 0.3363], ["H", 0.1667, 0.1667, 0.3363], ["H", 0.3333, 0.5, 0.3363], ["H", 0.5, 0.8333, 0.3363], ["H", 0.5, 0.3333, 0.3363], ["H", 0.6667, 0.6667, 0.3363], ["H", 0.8333, 0.0, 0.3363], ["H", 0.6667, 0.1667, 0.3363], ["H", 0.8333, 0.5, 0.3363], ["H", 0.0, 0.8333, 0.3363], ["H", 0.0, 0.3333, 0.3363], ["Si", 0.9991, 0.499, 0.0001], ["Si", 0.1685, 0.8296, 0.9975], ["Si", 0.0011, 1.0, 0.0001], ["Si", 0.1696, 0.334, 0.0006], ["Si", 0.333, 0.6669, 0.0006], ["Si", 0.3311, 0.1635, 0.9999], ["Si", 0.4995, 0.4985, 0.0], ["Si", 0.6659, 0.8299, 0.0002], ["Si", 0.4993, 0.9977, 0.0], ["Si", 0.6649, 0.3308, 0.0009], ["Si", 0.8302, 0.6651, 0.9982], ["Si", 0.8341, 0.164, 0.0016], ["C", 0.166, 0.6653, 0.0131], ["C", 0.3313, 0.9967, 0.013], ["C", 0.1667, 0.1664, 0.0136], ["C", 0.3342, 0.5001, 0.0134], ["C", 0.4999, 0.8315, 0.0137], ["C", 0.4987, 0.3318, 0.0133], ["C", 0.6658, 0.6642, 0.0134], ["C", 0.8334, 0.9969, 0.0139], ["C", 0.6673, 0.1657, 0.0142], ["C", 0.832, 0.4997, 0.013], ["C", 0.001, 0.8314, 0.0114], ["C", 0.0017, 0.3329, 0.0136], ["Si", 0.1665, 0.6669, 0.0539], ["Si", 0.3325, 0.9988, 0.0537], ["Si", 0.1666, 0.1665, 0.0542], ["Si", 0.3335, 0.5, 0.0542], ["Si", 0.4999, 0.8331, 0.0541], ["Si", 0.4999, 0.3331, 0.054], ["Si", 0.6666, 0.6661, 0.054], ["Si", 0.8332, 0.9992, 0.0543], ["Si", 0.6667, 0.1664, 0.0544], ["Si", 0.8329, 0.5001, 0.0539], ["Si", 0.0004, 0.8328, 0.0532], ["Si", 0.0003, 0.3333, 0.0542], ["C", 0.1667, 0.5, 0.0676], ["C", 0.3333, 0.8333, 0.0676], ["C", 0.1667, 1.0, 0.0676], ["C", 0.3333, 0.3333, 0.0676], ["C", 0.5, 0.6667, 0.0676], ["C", 0.5, 0.1667, 0.0676], ["C", 0.6667, 0.5, 0.0676], ["C", 0.8333, 0.8333, 0.0676], ["C", 0.6667, 1.0, 0.0676], ["C", 0.8333, 0.3333, 0.0676], ["C", 0.0, 0.6667, 0.0676], ["C", 0.0, 0.1667, 0.0676], ["Si", 0.1667, 0.5, 0.1083], ["Si", 0.3333, 0.8333, 0.1083], ["Si", 0.1667, 1.0, 0.1083], ["Si", 0.3333, 0.3333, 0.1083], ["Si", 0.5, 0.6667, 0.1083], ["Si", 0.5, 0.1667, 0.1083], ["Si", 0.6667, 0.5, 0.1083], ["Si", 0.8333, 0.8333, 0.1083], ["Si", 0.6667, 1.0, 0.1083], ["Si", 0.8333, 0.3333, 0.1083], ["Si", 0.0, 0.6667, 0.1083], ["Si", 0.0, 0.1667, 0.1083], ["C", 0.1667, 0.6667, 0.1219], ["C", 0.3333, 0.0, 0.1219], ["C", 0.1667, 0.1667, 0.1219], ["C", 0.3333, 0.5, 0.1219], ["C", 0.5, 0.8333, 0.1219], ["C", 0.5, 0.3333, 0.1219], ["C", 0.6667, 0.6667, 0.1219], ["C", 0.8333, 0.0, 0.1219], ["C", 0.6667, 0.1667, 0.1219], ["C", 0.8333, 0.5, 0.1219], ["C", 0.0, 0.8333, 0.1219], ["C", 0.0, 0.3333, 0.1219], ["Si", 0.1667, 0.6667, 0.1625], ["Si", 0.3333, 0.0, 0.1625], ["Si", 0.1667, 0.1667, 0.1625], ["Si", 0.3333, 0.5, 0.1625], ["Si", 0.5, 0.8333, 0.1625], ["Si", 0.5, 0.3333, 0.1625], ["Si", 0.6667, 0.6667, 0.1625], ["Si", 0.8333, 0.0, 0.1625], ["Si", 0.6667, 0.1667, 0.1625], ["Si", 0.8333, 0.5, 0.1625], ["Si", 0.0, 0.8333, 0.1625], ["Si", 0.0, 0.3333, 0.1625], ["C", 1.0, 0.5, 0.1759], ["C", 0.1667, 0.8333, 0.1759], ["C", 0.0, 0.0, 0.1759], ["C", 0.1667, 0.3333, 0.1759], ["C", 0.3333, 0.6667, 0.1759], ["C", 0.3333, 0.1667, 0.1759], ["C", 0.5, 0.5, 0.1759], ["C", 0.6667, 0.8333, 0.1759], ["C", 0.5, 1.0, 0.1759], ["C", 0.6667, 0.3333, 0.1759], ["C", 0.8333, 0.6667, 0.1759], ["C", 0.8333, 0.1667, 0.1759], ["Si", 1.0, 0.5, 0.2167], ["Si", 0.1667, 0.8333, 0.2167], ["Si", 0.0, 0.0, 0.2167], ["Si", 0.1667, 0.3333, 0.2167], ["Si", 0.3333, 0.6667, 0.2167], ["Si", 0.3333, 0.1667, 0.2167], ["Si", 0.5, 0.5, 0.2167], ["Si", 0.6667, 0.8333, 0.2167], ["Si", 0.5, 1.0, 0.2167], ["Si", 0.6667, 0.3333, 0.2167], ["Si", 0.8333, 0.6667, 0.2167], ["Si", 0.8333, 0.1667, 0.2167], ["C", 0.1667, 0.6667, 0.2303], ["C", 0.3333, 0.0, 0.2303], ["C", 0.1667, 0.1667, 0.2303], ["C", 0.3333, 0.5, 0.2303], ["C", 0.5, 0.8333, 0.2303], ["C", 0.5, 0.3333, 0.2303], ["C", 0.6667, 0.6667, 0.2303], ["C", 0.8333, 0.0, 0.2303], ["C", 0.6667, 0.1667, 0.2303], ["C", 0.8333, 0.5, 0.2303], ["C", 0.0, 0.8333, 0.2303], ["C", 0.0, 0.3333, 0.2303], ["H", 0.1667, 0.6667, 0.2533], ["H", 0.3333, 0.0, 0.2533], ["H", 0.1667, 0.1667, 0.2533], ["H", 0.3333, 0.5, 0.2533], ["H", 0.5, 0.8333, 0.2533], ["H", 0.5, 0.3333, 0.2533], ["H", 0.6667, 0.6667, 0.2533], ["H", 0.8333, 0.0, 0.2533], ["H", 0.6667, 0.1667, 0.2533], ["H", 0.8333, 0.5, 0.2533], ["H", 0.0, 0.8333, 0.2533], ["H", 0.0, 0.3333, 0.2533], ["N", 0.0059, 0.4845, 0.6274], ["La", 0.0212, 0.8708, 0.9253], ["O", 0.3198, 0.1648, 0.6254], ["Ga", 0.9693, 0.4127, 0.7693], ["O", 0.0055, 0.3915, 0.808], ["O", 0.6206, 0.6713, 0.7419], ["O", 0.7962, 0.5084, 0.8136], ["O", 0.5761, 0.4695, 0.6761], ["Ga", 0.723, 0.9026, 0.7932], ["O", 0.415, 0.4962, 0.7966], ["O", 0.4962, 0.6272, 0.919], ["O", 0.5584, 0.764, 0.6982], ["Ga", 0.4399, 0.635, 0.7261], ["O", 0.0089, 0.0153, 0.9646], ["Ga", 0.5297, 0.6342, 0.8323], ["Ga", 0.8586, 0.7088, 0.8169], ["O", 0.1545, 0.887, 0.7335], ["La", 0.7229, 0.4629, 0.7111], ["N", 0.9354, 0.986, 0.7276], ["O", 0.7909, 0.7753, 0.9114], ["O", 0.1942, 0.7536, 0.8312], ["N", 0.4826, 0.1642, 0.9084], ["O", 0.1667, 0.8396, 0.6248], ["O", 0.6751, 0.9809, 0.9095], ["O", 0.3029, 0.9144, 0.782], ["Ga", 0.8601, 0.3773, 0.8373], ["O", 0.6785, 0.5043, 0.9076], ["Ga", 0.4758, 0.1444, 0.9475], ["O", 0.9898, 0.4915, 0.965], ["O", 0.1631, 0.3223, 0.6244], ["O", 0.6967, 0.2328, 0.8078], ["Ga", 0.6658, 0.2112, 0.6507], ["O", 0.6618, 0.3208, 0.9647], ["O", 0.374, 0.8154, 0.907], ["O", 0.3738, 0.2074, 0.7083], ["O", 0.7421, 0.065, 0.7034], ["O", 0.5317, 0.0311, 0.624], ["Ga", 0.139, 0.7406, 0.7939], ["Ga", 0.8362, 0.1451, 0.8926], ["N", 0.5515, 0.9086, 0.8067], ["Ga", 0.6455, 0.079, 0.8328], ["O", 0.6865, 0.3218, 0.8591], ["O", 0.4807, 0.9769, 0.8569], ["Ga", 0.9712, 0.1778, 0.8247], ["La", 0.4885, 0.8581, 0.6603], ["Ga", 0.8325, 0.3308, 0.9499], ["O", 0.6518, 0.3374, 0.6239], ["Ga", 0.3852, 0.9873, 0.8902], ["O", 0.4942, 0.4902, 0.6241], ["Ga", 0.6622, 0.5053, 0.6412], ["Ga", 0.3053, 0.2977, 0.8027], ["N", 0.834, 0.1694, 0.8514], ["Ga", 0.8261, 0.8349, 0.6411], ["O", 0.1602, 0.9921, 0.6779], ["Ga", 0.0058, 0.8801, 0.707], ["O", 0.3249, 0.6589, 0.9649], ["O", 0.293, 0.8354, 0.6932], ["Ga", 0.6573, 0.3254, 0.8983], ["Ga", 0.3452, 0.0314, 0.6958], ["O", 0.4933, 0.503, 0.9643], ["O", 0.5717, 0.5096, 0.8524], ["Ga", 0.5358, 0.7911, 0.8979], ["O", 0.3533, 0.6286, 0.8396], ["Ga", 0.1649, 0.4789, 0.837], ["Ga", 0.11, 0.3866, 0.7141], ["Ga", 0.0195, 0.4726, 0.9006], ["O", 0.8628, 0.9079, 0.6766], ["Ga", 0.6614, 0.9894, 0.9492], ["O", 0.1909, 0.5177, 0.9196], ["O", 0.0208, 0.8219, 0.7929], ["Ga", 0.7189, 0.8733, 0.7224], ["Ga", 0.1786, 0.9799, 0.769], ["O", 0.6697, 0.8384, 0.6252], ["Ga", 0.3351, 0.5129, 0.943], ["N", 0.8383, 0.1632, 0.9637], ["O", 0.1776, 0.3368, 0.9642], ["O", 0.783, 0.3532, 0.7537], ["O", 0.0887, 0.6116, 0.7646], ["La", 0.0495, 0.6441, 0.6626], ["Ga", 0.3489, 0.3008, 0.7388], ["N", 0.8324, 0.6696, 0.6285], ["O", 0.1679, 0.8151, 0.9615], ["Ga", 0.0777, 0.7183, 0.8674], ["O", 0.5537, 0.1072, 0.7515], ["Ga", 0.6108, 0.3878, 0.8321], ["O", 0.4615, 0.2626, 0.8086], ["O", 0.8993, 0.7183, 0.8569], ["N", 0.3104, 0.4381, 0.7204], ["O", 0.3759, 0.7517, 0.7458], ["O", 0.9994, 0.993, 0.6237], ["Ga", 0.0059, 0.119, 0.7603], ["Ga", 0.6026, 0.2645, 0.7768], ["Ga", 0.7181, 0.6524, 0.8791], ["O", 0.819, 0.6683, 0.9631], ["O", 0.7894, 0.3633, 0.6752], ["N", 0.0336, 0.5066, 0.8604], ["O", 0.3315, 0.1615, 0.965], ["Ga", 0.9244, 0.0926, 0.6925], ["O", 0.6806, 0.954, 0.7557], ["Ga", 0.3913, 0.8182, 0.8326], ["O", 0.1882, 0.9076, 0.8827], ["Ga", 0.0058, 0.325, 0.6438], ["La", 0.3284, 0.3415, 0.6651], ["N", 0.2138, 0.1747, 0.7688], ["Ga", 0.4814, 0.9228, 0.7685], ["Ga", 0.7536, 0.1582, 0.7384], ["O", 0.5459, 0.3915, 0.7566], ["O", 0.6195, 0.7624, 0.865], ["O", 0.1103, 0.558, 0.707], ["N", 0.0605, 0.2746, 0.6791], ["Ga", 0.2025, 0.7288, 0.7286], ["O", 0.6671, 0.8316, 0.965], ["N", 0.6915, 0.7144, 0.8041], ["Ga", 0.2232, 0.7058, 0.935], ["O", 0.1743, 0.3031, 0.8306], ["O", 0.0527, 0.6613, 0.9099], ["Ga", 0.1645, 0.9982, 0.6391], ["O", 0.9144, 0.6867, 0.6989], ["Ga", 0.585, 0.5694, 0.7753], ["Ga", 0.0111, 0.1764, 0.9473], ["O", 0.8252, 0.1778, 0.6271], ["N", 0.5037, 0.9992, 0.9635], ["O", 0.9945, 0.1431, 0.9092], ["N", 0.9162, 0.0464, 0.7961], ["N", 0.8327, 0.3152, 0.9099], ["O", 0.5144, 0.0939, 0.6753], ["N", 0.976, 0.2713, 0.7452], ["Ga", 0.6606, 0.6246, 0.9379], ["O", 0.3383, 0.6832, 0.627]]}, "definitions": "The barrier for holes is the channel's valence edge less the insulator's, and that for electrons is the insulator's conduction edge less the channel's. By our own rule, the glass's valence edge passes over one filled level for every 20 anions, which in oxides usually puts it 0.2 to 0.7 eV under the highest, and with nitrogen can put it further. Its conduction edge passes over up to as many empty levels that are spread over fewer than ten atoms.", "run_times": ["r²SCAN and HSE06 on the channel's crystal (8 atoms): 8 s on 16 vCPUs (Intel Xeon).", "melt, quench and vibrations of the glass with PET-MAD, 6 runs (123 atoms): 1,243 to 2,451 s each on 4 vCPUs (AMD EPYC, Intel Xeon).", "r²SCAN relaxation of the glass in the DFT code, 6 runs (123 atoms): 199 to 1,903 s each on 16 vCPUs (AMD EPYC, Intel Xeon).", "levels of the glass in the DFT code, once with HSE06 and twice with dielectric-dependent PBE0, 6 runs (123 atoms): 546 to 1,422 s each on 16 vCPUs (AMD EPYC, Intel Xeon).", "melt and quench of the insulator on the channel with PET-MAD, 10 runs (297 atoms): 758 to 3,439 s each on 16 vCPUs (AMD EPYC, Intel Xeon).", "r²SCAN relaxation of the stack in the DFT code, 10 runs (393 atoms): 201 to 845 s each on 16 vCPUs (AMD EPYC, Intel Xeon)."]}